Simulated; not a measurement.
{"formula": "CaLa3Ag4", "space_group": "P4/mmm", "property": "phonon-limited electrical resistivity", "method": {"name": "An attempt at harmonic phonons and their coupling to the electrons by linear response in r²SCAN, without spin–orbit coupling", "program": "dft", "known_error": "In our tests, several metals that have been made had an imaginary phonon in PBEsol, and of the 48 that didn't, three had one in r²SCAN."}, "values": {"resistivity_300K_microohm_cm": null}, "structure": {"cell": {"a": 5.373, "c": 7.503}, "sites": [["Ca", "1a", 0, 0, 0], ["La", "1b", 0, 0, 0.5], ["La", "1c", 0.5, 0.5, 0], ["La", "1d", 0.5, 0.5, 0.5], ["Ag", "4i", 0, 0.5, 0.2476]], "relaxed_in": "r²SCAN", "starting_structure": "a calculated one from the Alexandria database"}, "ground_state": {"method": "r²SCAN", "program": "dft", "energy_above_hull_meV_per_atom": 11, "magnetic_order": "none"}, "notes_on_the_results": {"notes": ["No value is given. In r²SCAN it has an imaginary harmonic phonon, of 1.2i meV at q = (0.5, 0.5, 0) in the reciprocal axes of the cell that is given, which is small enough to be an error of the meshes or the functional. In that phonon, Ag has 74% of the atoms' mean square displacement and La 26%. That displacement is 74% in the plane of a and b and 26% along c. Of the mean square motion between Ag and its nearest neighbours (La and Ca), 4% is along the bonds and the rest across them. There were 2 runs, in which the phonons' mesh, the k-points and the Fermi surface's mesh stood for supercells of the following widths. At 13, 39 and 105 Å, a calculated phonon was imaginary, at 1.0i meV. At 13, 52 and 105 Å, a calculated phonon was imaginary, at 1.2i meV."]}, "run_times": {"this_property": ["r²SCAN single point, 2 runs (8 atoms): 4 s (36 k-points) and 9 s (392 k-points) on 4 vCPUs (AMD EPYC).", "r²SCAN relaxation (8 atoms, 245 k-points, 2 steps): 6 s on 16 vCPUs (Intel Xeon).", "r²SCAN DFPT electron–phonon coupling with its ground state, Boltzmann resistivity and Eliashberg equations, completed despite an imaginary phonon, 2 runs (8 atoms, 8-point q-mesh, 4,096-point fine k- and q-mesh): 34 min (216 k-points) and 37 min (512 k-points) on 60 vCPUs (Intel Xeon).", "Together these used 71 vCPU-hours."]}}